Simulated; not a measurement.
{"material": "amorphous SiO₂/largely crystalline HfO₂ with an oxide layer of 75% Y and 25% Rb", "family": "dipole layers between amorphous silica and largely crystalline hafnia", "design": {"dopant": "Y", "codopant": "Rb", "share": 25}, "added_cations_1e14_per_cm2": {"Rb": 1.81, "Y": 5.44}, "method": "Learned potentials made this structure. NEP89 quenched the two films, and PET-MAD relaxed them, and then, with every mass set to 25 u, melted the middle of the stack at 5000 K, held it at 3200 K for 4.5 ps, cooled it to 1400 K in 9 ps and then to 100 K, and relaxed it. r²SCAN at 500 eV (PAW, Γ point, dipole correction) then relaxed it for up to 12 steps, towards 0.12 eV/Å. Atoms tagged 0 stayed where the potentials put them, and those tagged 2 moved as one body. The undoped stacks' and crystalline oxides' values were calculated beforehand in the DFT code, with the same PAW files. A threshold shift is the vacuum step of a blank, which is the same stack with a layer of HfO₂, less this stack's.", "check_against_measurements": "This method missed its check: for six elements, differences between mean shifts were 0.32 V off, where 0.25 was allowed and predicting no change gives 0.44. That supports a large change's direction, and not its size. The other quantities are unchecked. No measured shift was compared for Rb. Measured with Y alone, in other stacks: −0.14 V for 0.1 nm of its oxide, and −0.22 V for 0.7 nm (Zheng et al., IEEE Transactions on Electron Devices, 2022).", "limits": "There is no silicon channel, gate metal or fixed charge, and the layer was put at the interface by hand. The potentials have no explicit long-range electrostatics. PET-MAD's energies favour large dipoles more than r²SCAN's do, so it probably exaggerates differences between layers. The slab's free faces can set its gap. The melt's height is fixed by an assumed volume for each oxide, which the added thickness mostly repeats.", "note": "This is one small glass. Its step scatters from glass to glass by 0.6 to 1.2 V, depending on the layer, so only the mean of many is a prediction. A state's shares are as the DFT code divides it among the atoms, and another division would give other shares.", "zero_of_the_shifts": "The blank only adds HfO₂ to HfO₂, which should shift nothing, yet its vacuum step lies 0.26 ± 0.05 V from that of the stack with no layer, for an unknown cause. So the zero of these shifts is unsure by about that much, and those from the blank were mostly more negative than the measured ones.", "threshold_shift_of_all_cells_V": {"mean": -1.014, "standard_error": 0.09, "cells": 125, "mean_from_the_stack_with_no_layer": -0.749}, "r2SCAN": {"vacuum_step_hafnia_less_silica_eV": -0.356, "slab_gap_eV": 4.319, "highest_filled_state_shares": {"O": 0.95, "Si": 0.0, "Hf": 0.04, "Y": 0.01, "Rb": 0.0}, "lowest_empty_state_shares": {"O": 0.69, "Si": 0.17, "Hf": 0.02, "Y": 0.07, "Rb": 0.04}, "threshold_shift_V": -0.699, "largest_force_left_eV_per_angstrom": 0.095, "dopants": {"Rb": {"effective_coordination_number": 6.78, "oxygen_bond_angstrom": 3.105, "share_of_its_oxygens_on_Si": 0.67, "share_of_its_oxygens_on_Hf": 0.4}, "Y": {"effective_coordination_number": 4.97, "oxygen_bond_angstrom": 2.236, "share_of_its_oxygens_on_Si": 0.43, "share_of_its_oxygens_on_Hf": 0.65}}, "Si_O_Si_bridges": 43, "oxygens_on_one_Si": 11, "O_O_bonds": 0}, "structure_from_the_learned_potentials": {"cell_angstrom": [10.5, 10.5, 29.0], "elements": "O Si O O O Si Si Si Si O O Si O O Si O O Si O O O Si O O O O O Si Si Si O O O O O Si O Si O Si O O O Si Si O O O Si Si O O Si O Si O O O O O O Si O O Si O O O O O O Si Hf O O Hf O Hf O Hf O O Hf O Hf O O O O O Hf Hf Hf O O Hf O O O Hf O Hf O Hf O O O O Hf Hf Hf Hf O Hf O O O Hf O O O O O Hf O Hf O O O O Hf O O O O Hf O O O O O Hf O O Y O Y Y Rb O O O Rb Y O Y Y O O O O O", "tags": "000101101000011110101101111000110100010111000001100111101000011001010111222211211122221111112221221122221111221112222112212122111112211121222211111111111111111111", "positions_angstrom": [[9.705, 2.914, 5.111], [5.353, 4.503, 6.522], [2.316, 9.972, 5.636], [6.206, 3.415, 10.342], [0.91, 6.389, 7.451], [9.514, 6.063, 12.748], [7.929, 3.145, 16.205], [0.956, 6.766, 5.852], [1.486, 7.137, 11.409], [6.154, 0.969, 7.717], [7.594, 1.298, 5.549], [10.492, 2.656, 8.261], [0.578, 3.699, 7.166], [5.557, 8.005, 8.982], [4.893, 2.542, 10.836], [1.595, 7.324, 9.81], [1.879, 10.168, 10.262], [9.18, 1.547, 5.887], [2.775, 0.32, 12.811], [6.654, 5.392, 6.142], [1.145, 3.574, 11.479], [1.81, 9.975, 11.903], [1.204, 1.643, 8.639], [0.247, 10.252, 12.348], [10.392, 5.604, 14.012], [5.388, 1.784, 12.126], [9.271, 4.596, 11.917], [7.882, 5.614, 7.148], [3.874, 9.891, 6.172], [2.011, 6.292, 8.637], [10.412, 6.966, 11.735], [6.599, 5.968, 10.004], [5.508, 2.968, 6.005], [2.377, 5.828, 11.819], [10.183, 0.298, 5.538], [0.75, 9.684, 6.101], [4.953, 0.424, 5.469], [7.034, 7.315, 9.175], [9.308, 1.839, 7.486], [2.414, 4.453, 10.943], [9.869, 0.219, 9.947], [3.774, 3.687, 11.258], [0.666, 5.363, 5.029], [6.073, 1.426, 6.152], [3.725, 6.947, 6.334], [9.153, 5.271, 6.303], [5.13, 4.514, 8.143], [2.182, 4.843, 9.376], [10.067, 3.451, 11.095], [10.303, 4.247, 5.844], [4.221, 5.457, 5.877], [9.86, 3.422, 9.527], [0.816, 0.107, 9.111], [8.121, 6.73, 13.099], [6.34, 4.555, 9.247], [3.804, 10.355, 7.736], [8.134, 0.024, 12.248], [2.442, 7.147, 5.398], [4.506, 8.368, 6.097], [0.769, 9.697, 7.734], [0.193, 8.203, 5.635], [5.823, 8.837, 10.39], [5.521, 10.331, 9.979], [7.91, 7.113, 7.798], [4.909, 0.551, 8.686], [2.076, 8.388, 12.21], [7.689, 4.542, 8.369], [4.286, 1.842, 9.485], [3.37, 6.848, 7.931], [3.722, 5.719, 16.728], [7.498, 8.411, 10.313], [9.518, 0.442, 11.549], [0.921, 6.522, 23.532], [0.912, 2.52, 21.964], [0.92, 5.046, 22.149], [4.419, 1.268, 23.545], [0.673, 0.98, 18.73], [2.66, 10.194, 18.314], [2.67, 5.372, 23.965], [1.126, 2.508, 19.879], [2.708, 3.787, 20.284], [4.802, 2.402, 14.872], [6.168, 3.932, 22.438], [6.17, 0.12, 23.971], [0.917, 1.265, 23.544], [7.916, 10.299, 22.15], [8.603, 0.782, 19.605], [2.61, 6.507, 19.954], [2.617, 9.051, 20.26], [7.976, 8.908, 18.075], [5.768, 5.864, 17.219], [4.499, 2.616, 19.85], [7.919, 6.521, 23.535], [4.415, 7.769, 21.957], [0.919, 10.3, 22.143], [0.883, 7.548, 19.72], [2.667, 2.562, 23.919], [7.914, 2.522, 21.959], [5.95, 1.633, 18.858], [0.542, 1.897, 16.766], [6.171, 7.812, 23.912], [7.918, 1.27, 23.543], [4.42, 10.297, 22.156], [2.669, 3.93, 22.443], [9.74, 3.488, 20.178], [4.413, 0.536, 16.765], [1.932, 0.422, 16.526], [7.553, 6.164, 18.394], [6.168, 9.183, 22.44], [9.668, 9.186, 22.429], [5.299, 2.3, 16.833], [2.805, 5.164, 18.388], [7.126, 1.664, 16.246], [4.419, 6.516, 23.54], [2.662, 7.814, 23.91], [9.661, 2.566, 23.921], [7.914, 7.771, 21.95], [9.589, 10.1, 18.414], [1.002, 6.144, 18.056], [9.67, 5.377, 23.963], [4.418, 5.045, 22.15], [6.565, 4.192, 16.288], [9.669, 7.817, 23.9], [4.291, 7.774, 19.852], [4.415, 2.518, 21.96], [2.667, 9.183, 22.435], [6.028, 7.415, 16.129], [1.183, 3.496, 18.097], [9.674, 6.445, 19.936], [6.169, 8.528, 20.283], [7.972, 7.658, 19.711], [9.67, 0.122, 23.96], [6.169, 5.37, 23.963], [9.678, 8.921, 20.237], [4.179, 8.852, 18.136], [7.741, 2.472, 19.737], [2.664, 0.12, 23.964], [4.836, 6.051, 19.01], [7.918, 5.049, 22.147], [0.921, 7.771, 21.946], [6.166, 2.563, 23.914], [9.667, 3.934, 22.444], [6.165, 3.685, 20.403], [5.389, 8.445, 11.855], [6.124, 9.437, 16.784], [9.593, 0.608, 16.668], [9.611, 4.954, 18.366], [3.064, 1.127, 14.75], [5.59, 4.998, 13.493], [1.283, 2.41, 14.927], [8.005, 3.09, 14.438], [9.606, 3.518, 16.204], [1.667, 7.363, 15.578], [7.186, 8.655, 13.016], [9.609, 2.091, 11.863], [6.65, 1.426, 13.841], [10.126, 3.482, 14.051], [0.937, 8.938, 18.204], [4.157, 3.484, 18.051], [2.997, 1.249, 19.594], [8.096, 3.284, 17.975], [6.463, 9.895, 14.614]]}, "structure_after_r2SCAN": {"cell_angstrom": [10.5, 10.5, 29.0], "elements": "O Si O O O Si Si Si Si O O Si O O Si O O Si O O O Si O O O O O Si Si Si O O O O O Si O Si O Si O O O Si Si O O O Si Si O O Si O Si O O O O O O Si O O Si O O O O O O Si Hf O O Hf O Hf O Hf O O Hf O Hf O O O O O Hf Hf Hf O O Hf O O O Hf O Hf O Hf O O O O Hf Hf Hf Hf O Hf O O O Hf O O O O O Hf O Hf O O O O Hf O O O O Hf O O O O O Hf O O Y O Y Y Rb O O O Rb Y O Y Y O O O O O", "tags": "000101101000011110101101111000110100010111000001100111101000011001010111222211211122221111112221221122221111221112222112212122111112211121222211111111111111111111", "positions_angstrom": [[9.705, 2.914, 5.111], [5.353, 4.503, 6.522], [2.316, 9.972, 5.636], [6.226, 3.393, 10.32], [0.91, 6.389, 7.451], [9.591, 5.982, 12.784], [8.234, 2.971, 16.077], [0.956, 6.766, 5.852], [1.502, 7.114, 11.412], [6.154, 0.969, 7.717], [7.594, 1.298, 5.549], [10.492, 2.656, 8.261], [0.578, 3.699, 7.166], [5.564, 7.999, 8.981], [4.927, 2.514, 10.839], [1.564, 7.303, 9.809], [1.954, 10.141, 10.198], [9.18, 1.547, 5.887], [2.963, 0.286, 12.667], [6.654, 5.392, 6.142], [1.183, 3.52, 11.442], [1.927, 9.958, 11.839], [1.204, 1.643, 8.639], [0.388, 10.286, 12.319], [10.534, 5.497, 13.987], [5.473, 1.752, 12.1], [9.335, 4.57, 11.888], [7.882, 5.614, 7.148], [3.874, 9.891, 6.172], [2.011, 6.292, 8.637], [10.442, 6.965, 11.792], [6.595, 5.957, 10.002], [5.508, 2.968, 6.005], [2.39, 5.797, 11.801], [10.183, 0.298, 5.538], [0.75, 9.684, 6.101], [4.953, 0.424, 5.469], [7.033, 7.302, 9.174], [9.308, 1.839, 7.486], [2.447, 4.427, 10.924], [9.914, 0.156, 9.93], [3.809, 3.668, 11.254], [0.666, 5.363, 5.029], [6.073, 1.426, 6.152], [3.725, 6.947, 6.334], [9.153, 5.271, 6.303], [5.13, 4.514, 8.143], [2.208, 4.836, 9.36], [10.092, 3.418, 11.071], [10.303, 4.247, 5.844], [4.221, 5.457, 5.877], [9.865, 3.442, 9.508], [0.852, 0.095, 9.101], [8.195, 6.626, 13.149], [6.342, 4.546, 9.245], [3.804, 10.355, 7.736], [8.252, -0.08, 12.234], [2.442, 7.147, 5.398], [4.506, 8.368, 6.097], [0.769, 9.697, 7.734], [0.193, 8.203, 5.635], [5.838, 8.834, 10.386], [5.558, 10.328, 9.959], [7.91, 7.113, 7.798], [4.909, 0.551, 8.686], [2.14, 8.367, 12.168], [7.689, 4.542, 8.369], [4.29, 1.832, 9.489], [3.37, 6.848, 7.931], [4.034, 5.508, 16.551], [7.508, 8.388, 10.312], [9.611, 0.39, 11.532], [1.23, 6.28, 23.368], [1.221, 2.278, 21.8], [1.229, 4.803, 21.984], [4.727, 1.026, 23.38], [0.977, 0.754, 18.576], [2.939, 9.99, 18.164], [2.979, 5.13, 23.8], [1.445, 2.29, 19.717], [3.023, 3.567, 20.125], [5.074, 2.291, 14.793], [6.477, 3.69, 22.274], [6.479, -0.122, 23.806], [1.226, 1.023, 23.379], [8.225, 10.057, 21.985], [8.899, 0.566, 19.417], [2.923, 6.296, 19.789], [2.915, 8.836, 20.088], [8.277, 8.699, 17.905], [6.095, 5.7, 17.061], [4.806, 2.383, 19.71], [8.228, 6.279, 23.37], [4.724, 7.527, 21.792], [1.227, 10.058, 21.978], [1.189, 7.324, 19.556], [2.976, 2.32, 23.754], [8.223, 2.28, 21.794], [6.256, 1.399, 18.715], [0.846, 1.682, 16.619], [6.48, 7.569, 23.748], [8.227, 1.028, 23.378], [4.728, 10.054, 21.991], [2.977, 3.688, 22.278], [10.045, 3.261, 20.01], [4.684, 0.389, 16.651], [2.221, 0.204, 16.348], [7.857, 5.969, 18.228], [6.477, 8.941, 22.276], [9.976, 8.944, 22.264], [5.616, 2.122, 16.727], [3.124, 4.958, 18.221], [7.43, 1.492, 16.084], [4.728, 6.274, 23.375], [2.971, 7.572, 23.745], [9.97, 2.324, 23.756], [8.223, 7.529, 21.785], [9.892, 9.878, 18.241], [1.312, 5.93, 17.898], [9.978, 5.134, 23.798], [4.727, 4.803, 21.985], [6.88, 4.031, 16.151], [9.978, 7.575, 23.735], [4.593, 7.569, 19.691], [4.724, 2.276, 21.795], [2.976, 8.94, 22.27], [6.327, 7.274, 15.984], [1.5, 3.274, 17.941], [9.977, 6.23, 19.778], [6.474, 8.315, 20.104], [8.28, 7.451, 19.554], [9.979, -0.12, 23.796], [6.478, 5.128, 23.798], [9.987, 8.705, 20.061], [4.468, 8.653, 17.964], [8.056, 2.256, 19.591], [2.973, -0.122, 23.799], [5.144, 5.863, 18.834], [8.227, 4.807, 21.982], [1.23, 7.529, 21.781], [6.474, 2.32, 23.749], [9.976, 3.692, 22.279], [6.466, 3.461, 20.237], [5.412, 8.435, 11.849], [6.377, 9.29, 16.697], [9.899, 0.398, 16.501], [9.926, 4.739, 18.219], [3.381, 0.972, 14.633], [5.738, 4.893, 13.503], [1.604, 2.273, 14.81], [8.318, 2.947, 14.32], [9.917, 3.315, 16.093], [1.963, 7.224, 15.475], [7.246, 8.538, 12.995], [9.65, 2.041, 11.801], [6.891, 1.343, 13.73], [10.442, 3.358, 13.965], [1.24, 8.716, 18.026], [4.471, 3.287, 17.92], [3.291, 1.036, 19.436], [8.378, 3.094, 17.832], [6.561, 9.83, 14.523]]}, "run_times": ["melt and quench of 2 cells with the learned potential PET-MAD, 64 runs (162 atoms): 2,376 to 4,956 s each on 4 vCPUs (AMD EPYC, Intel Xeon).", "r²SCAN relaxation, 126 runs (162 atoms): 130 to 880 s each on 16 vCPUs (AMD EPYC, Intel Xeon).", "HSE06 single point, 4 runs (162 atoms): 788 to 1,684 s each on 16 vCPUs (Intel Xeon)."]}